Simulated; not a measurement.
{"formula": "K3Ag2NiF9", "space_group": "P-3m1", "property": "magnetocrystalline anisotropy and orbital moments", "method": {"name": "r²SCAN with spin–orbit coupling, by second variation with a local stand-in for r²SCAN's exchange–correlation kernel in the spins' response", "program": "dft", "known_error": "On 20 ferromagnetic metals in our tests, given their measured structures and orders, it had the measured easy direction for 15 and the anisotropy constant within a factor of two for 10, but another order can reverse its sign."}, "notes": ["The finest k-mesh has 1,920 points, with 128 empty bands and a smearing of 0.1 eV.", "In the calculated order, spins are opposed in all of the Ag–Ni pairs at 4.17 Å and in none of the Ag–Ag pairs at 4.31 Å. The real crystal's pattern can be another.", "An element's sites are numbered as they come in the structure.", "The remaining notes are on the crystal's structure and ground state.", "r²SCAN+U can choose the wrong magnetic order, or give one to a crystal that really has none."], "caution": "The crystal's structure or ground state is in some doubt; see the notes after the results.", "values": {"anisotropy_constant_MJ_per_m3": null}, "structure": {"cell": {"a": 5.958, "c": 7.316}, "sites": [["K", "1a", 0, 0, 0], ["K", "2d", "1/3", "2/3", 0.3347], ["Ag", "2d", "1/3", "2/3", 0.822], ["Ni", "1b", 0, 0, 0.5], ["F", "3e", 0.5, 0, 0], ["F", "6i", 0.1564, 0.8436, 0.6543]], "relaxed_in": "r²SCAN+U (U = 2.4 eV on Ni)", "starting_structure": "a calculated one from the Alexandria database"}, "ground_state": {"method": "r²SCAN+U", "program": "dft", "energy_above_hull_meV_per_atom": 15, "magnetic_order": "ferrimagnetic"}, "notes_on_the_results": {"notes": ["None of the figures below is given as a value, since it is an oxide or a halide that comes out as a metal, which is often false and then spoils the anisotropy.", "Spin–orbit coupling is added to the collinear state by second variation. In r²SCAN the spin moments within atomic spheres are Ag −0.50, Ni 1.47, F1 −0.14 μB. This calculation leaves out the U, so its moments and gap differ from the ground state's. The magnetic atoms are taken to be those of Ag and Ni.", "The easy axis comes out as c. Spins at right angles to it, along a, cost 0.0015 meV per magnetic atom more, so K = 0.0032 MJ/m³, to within about 0.0014 from the k-points and their smearing.", "Orbital moments within atomic spheres, in second variation, with the spins along c and then along a, and positive where parallel to the atom's spin: Ag 0.091 and 0.093; Ni 0.064 and 0.063; F1 −0.004 and −0.005 μB.", "The remaining notes are on the crystal's structure and ground state.", "The ground state's Fermi level lies about 1.1 eV below a gap of about 2.9 eV, with 2 holes between them for every 15 atoms.", "The crystal comes out as a metal with its U, which suits insulators: a U favours moments, and an order of charges or orbitals that would open a gap can be missed."]}, "run_times": {"this_property": ["r²SCAN single point with force-theorem magnetic anisotropy, 2 runs (15 atoms, 240 k-points, spin-polarised): 48 s and 2.8 min (1,920-point k-mesh for the non-self-consistent bands) on 16 vCPUs (Intel Xeon).", "pymatgen, Ewald sums of magnetic dipoles: 1 s on 4 vCPUs (AMD EPYC).", "Together these used 58 vCPU-minutes."]}}